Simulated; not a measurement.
{"formula": "CaBiRh2O6", "space_group": "R3", "property": "Bader charges", "method": {"name": "r²SCAN, with Bader's analysis of the density", "program": "our DFT code", "known_error": "In our tests on over 100 crystals, our DFT code's and VASP's mean charges of an element differed by 0.01 e in the median, and by about 0.3 e at most, in perchlorates, where our DFT code's match a calculation with all the electrons."}, "notes": ["A Bader charge is not an oxidation state: in a salt it's usually smaller, and in an alloy it also counts how the atoms share the space.", "Our own script averages the atoms' charges, and gives any maximum of the density on a bond between two like atoms of a non-metal or metalloid to those atoms.", "Electrons between the atoms, as in an electride, count as an atom's unless the density has a maximum there.", "The values leave out spin–orbit coupling.", "The remaining notes are on the crystal's structure and ground state.", "Without a U, r²SCAN can turn an insulating oxide or halide with moments into a metal.", "r²SCAN can give a metal moments that are too large, or that the real one lacks, and can choose the wrong order."], "caution": "The crystal's structure or ground state is in some doubt; see the notes after the results.", "values": {"mean_charges_e": {"Ca": 1.62, "Bi": 2.03, "Rh": 1.44, "O": -1.09}, "mean_basin_volumes_Å3": {"Ca": 11.6, "Bi": 16.2, "Rh": 11.6, "O": 11.3}}, "structure": {"cell": {"a": 5.579, "c": 13.24}, "sites": [["Ca", "3a", 0, 0, 0], ["Bi", "3a", 0, 0, 0.4955], ["Rh", "3a", 0, 0, 0.2664], ["Rh", "3a", 0, 0, 0.7657], ["O", "9b", 0.0145, 0.4139, 0.5243], ["O", "9b", 0.0294, 0.6109, 0.0315]], "relaxed_in": "r²SCAN", "starting_structure": "a calculated one from the Alexandria database"}, "ground_state": {"method": "r²SCAN", "program": "our DFT code", "energy_above_hull_meV_per_atom": 57, "magnetic_order": "ferromagnetic", "kind_of_order_is_decided_in_this_method": false}, "notes_on_the_results": {"notes": ["The remaining notes are on the crystal's structure and ground state.", "The magnetic order is undecided, since the lowest states are too close to rank with confidence."]}, "run_times": {"this_property": ["Our DFT code, r²SCAN single point with Bader charges (10 atoms, 9×9×9 k-mesh, spin-polarised): 54 s on 16 vCPUs (AMD EPYC)."]}}